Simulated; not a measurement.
{"material": "amorphous Hf₀.₇Ga₀.₃O₁.₈₅ on Si₃Ge", "family": "amorphous insulators on silicon, germanium and other cubic channels", "design": {"channel": "Si3Ge", "host": "Hf", "guest": "Ga", "share": 0.3, "nitrogen": 0}, "what": "one periodic stack of amorphous Hf₀.₇Ga₀.₃O₁.₈₅ and Si₃Ge(001), with two interfaces", "formula": "Ga12Hf28Ge24O90Si64", "method": "A stack is periodic, with two abrupt interfaces on Si₃Ge(001), and has no native oxide, interlayer, hydrogen or fixed charge. The insulator has just enough extra anions to take the electrons of the faces' cut bonds. The channel is an unstrained, ordered cell of eight atoms, and not a random alloy. The insulator was melted and quenched between the faces by the learned potential PET-MAD, with every mass set to 25 u, under restraints that keep the channel whole, its back bonds free of anions, the anions apart and the film unpolarised. Then r²SCAN relaxed it for up to about eight steps at one k-point, with the channel's inner planes held, and lined up the two sides by the potentials at their atoms. The insulator's edges are medians over 6 cells of the glass alone, which PET-MAD quenched and r²SCAN relaxed. They are from PBE0 with 1/ε∞ of exact exchange, in one snapshot of PET-MAD's zero-point and 300 K vibrations. The channel's edges are HSE06's at r²SCAN's lattice, with the valence edge raised as spin–orbit coupling raises r²SCAN's. The code is our DFT code, but for the channel's lattice and spin–orbit shift and the glass's ε∞, which are VASP's.", "check_against_measurements": {"summary": "This method failed its check, against internal photoemission from one group on 12 channels and photoemission from seven groups on silicon. Between channels, a change in the insulator's conduction edge over the channel's valence edge was 0.68 eV off (root mean square), where 0.5 was allowed and predicting no change gives 0.70. A change of insulator was 0.69 eV off for electrons, against 0.64, and 0.87 for holes, against 0.92. Without silica, both were about twice as far off as predicting no change. Against internal photoemission, the conduction edges of insulators other than silica lay 0.5 eV too low on silicon, on average, and 0.5 eV too high on germanium. Barriers for holes were 0.7 eV too high on average, and Al₂O₃'s and HfO₂'s on silicon 0.9 to 2.3 eV too high. Nine of the alloy channels weren't compared, SiGe among them. The channel's gap, which the barrier for electrons subtracts, is unchecked, as are the density, the permittivity and the bonds.", "properties": {}}, "caveats": ["The potential feels no long-range field, and it sets where the ions near the interface end up, and so the interface's dipole. Melting eight pairs again in r²SCAN moved their mean barriers by up to 0.7 eV, and the standard errors leave that out.", "A stack has a gap if r²SCAN gives it over 0.3 eV at its one k-point. The others are averaged in, and the mean is unsound if they are the majority.", "By our own rule, a cell is partly crystallised if its cations' strongest Bragg peak is over half a perfect crystal's. Glassy ones have 0.15 to 0.4 of it, and some lie between.", "The hybrid's gaps of these glasses can miss those of real films by about 2 eV either way. Silica's is 9.9 eV against a measured 8.9 (Afanas'ev and Stesmans, 2000)."], "against_photoemission": "This very pair wasn't compared. In the check's HfO₂ on Si, the insulator's conduction edge over the channel's valence edge is 0.65 eV below the median of 3 series of measurements (whose values span 0.1 eV), and the barrier for holes is 1.12 eV above the median of 6 series of measurements (whose values span 0.6 eV). In the check's Hf₀.₇Si₀.₃O₂ on Si, the insulator's conduction edge over the channel's valence edge is 0.37 eV below the median of 2 series of measurements (whose values span 0.5 eV), and the barrier for holes is 1.20 eV above the median of 2 series of measurements (whose values span 0.6 eV). In the check's Hf₀.₉Si₀.₁O₂ on Si, the insulator's conduction edge over the channel's valence edge is 0.25 eV below one group's measured value, and the barrier for holes is 0.63 eV above one group's measured value. This design may miss by another amount.", "this_stack": {"electron_barrier_ev": 0.741, "hole_barrier_ev": 4.311, "r2scan_gap_at_one_k_point_ev": 0.624}, "mean_of_all_stacks": {"electron_barrier_ev": 1.527, "hole_barrier_ev": 3.525, "percent_with_a_gap": 70.0}, "partly_crystallised": false, "strongest_bragg_peak_of_the_cations": 0.301, "mean_atom_of_the_channel_faces": {"bonds_to_insulator_anions": 2.125, "bonds_to_insulator_cations": 0.0, "bonds_along_the_face": 0.0, "share_with_under_four_bonds": 0.0}, "largest_force_left_ev_angstrom": 0.061, "quench_ps": 13.8, "structure_from_learned_potential": {"lattice_angstrom": [[10.99, 0.0, 0.0], [0.0, 10.99, 0.0], [0.0, 0.0, 30.04]], "sites_fractional": [["Si", 0.9675, 0.9791, 0.4614], ["Si", 0.2873, 0.2701, 0.4564], ["Si", 0.0085, 0.5324, 0.4671], ["Si", 0.2369, 0.7173, 0.4642], ["Si", 0.5292, 0.0415, 0.4655], ["Si", 0.7301, 0.2504, 0.4588], ["Si", 0.4874, 0.4745, 0.4573], ["Si", 0.7748, 0.7634, 0.4603], ["Ge", 0.1171, 0.3733, 0.4207], ["Si", 0.3892, 0.1294, 0.4116], ["Ge", 0.1263, 0.8723, 0.4194], ["Si", 0.3782, 0.6231, 0.415], ["Ge", 0.6206, 0.3717, 0.408], ["Si", 0.872, 0.1295, 0.4156], ["Ge", 0.6214, 0.8766, 0.4199], ["Si", 0.8821, 0.6314, 0.4124], ["Si", 0.9993, 0.25, 0.369], ["Ge", 0.2519, 0.9998, 0.3693], ["Si", 0.0058, 0.7533, 0.3667], ["Ge", 0.2468, 0.4984, 0.3688], ["Si", 0.5005, 0.2486, 0.3626], ["Ge", 0.7476, 0.0005, 0.3684], ["Si", 0.4997, 0.7518, 0.3693], ["Ge", 0.754, 0.5038, 0.3666], ["Si", 0.1236, 0.1264, 0.3201], ["Si", 0.3764, 0.3736, 0.3201], ["Si", 0.1236, 0.6264, 0.3201], ["Si", 0.3764, 0.8736, 0.3201], ["Si", 0.6236, 0.1264, 0.3201], ["Si", 0.8764, 0.3736, 0.3201], ["Si", 0.6236, 0.6264, 0.3201], ["Si", 0.8764, 0.8736, 0.3201], ["Si", 0.9986, 0.0014, 0.2754], ["Si", 0.2514, 0.2486, 0.2754], ["Si", 0.9986, 0.5014, 0.2754], ["Si", 0.2514, 0.7486, 0.2754], ["Si", 0.4986, 0.0014, 0.2754], ["Si", 0.7514, 0.2486, 0.2754], ["Si", 0.4986, 0.5014, 0.2754], ["Si", 0.7514, 0.7486, 0.2754], ["Ge", 0.1236, 0.3736, 0.2297], ["Si", 0.3764, 0.1264, 0.2297], ["Ge", 0.1236, 0.8736, 0.2297], ["Si", 0.3764, 0.6264, 0.2297], ["Ge", 0.6236, 0.3736, 0.2297], ["Si", 0.8764, 0.1264, 0.2297], ["Ge", 0.6236, 0.8736, 0.2297], ["Si", 0.8764, 0.6264, 0.2297], ["Si", 0.9986, 0.2486, 0.1829], ["Ge", 0.2514, 0.0014, 0.1829], ["Si", 0.9986, 0.7486, 0.1829], ["Ge", 0.2514, 0.5014, 0.1829], ["Si", 0.4986, 0.2486, 0.1829], ["Ge", 0.7514, 0.0014, 0.1829], ["Si", 0.4986, 0.7486, 0.1829], ["Ge", 0.7514, 0.5014, 0.1829], ["Si", 0.1236, 0.1264, 0.1372], ["Si", 0.3764, 0.3736, 0.1372], ["Si", 0.1236, 0.6264, 0.1372], ["Si", 0.3764, 0.8736, 0.1372], ["Si", 0.6236, 0.1264, 0.1372], ["Si", 0.8764, 0.3736, 0.1372], ["Si", 0.6236, 0.6264, 0.1372], ["Si", 0.8764, 0.8736, 0.1372], ["Si", 0.0006, 0.9958, 0.0925], ["Si", 0.254, 0.2457, 0.0917], ["Si", 0.998, 0.5006, 0.0906], ["Si", 0.2492, 0.7526, 0.0907], ["Si", 0.4962, 0.0004, 0.0912], ["Si", 0.7502, 0.253, 0.0935], ["Si", 0.5019, 0.4977, 0.0933], ["Si", 0.7596, 0.7463, 0.0905], ["Ge", 0.1182, 0.3627, 0.0471], ["Si", 0.3719, 0.1216, 0.0428], ["Ge", 0.0941, 0.8468, 0.0444], ["Si", 0.3859, 0.6272, 0.0479], ["Ge", 0.5997, 0.349, 0.0476], ["Si", 0.8744, 0.1266, 0.0499], ["Ge", 0.6263, 0.8696, 0.0482], ["Si", 0.8809, 0.6225, 0.0398], ["Si", 0.0102, 0.2202, 0.0009], ["Ge", 0.2083, 0.0008, 0.002], ["Si", 0.9986, 0.6629, 0.9743], ["Ge", 0.2472, 0.5015, 0.0059], ["Si", 0.4861, 0.2064, 0.9823], ["Ge", 0.724, 0.0266, 0.0034], ["Si", 0.5263, 0.7306, 0.0013], ["Ge", 0.7219, 0.4954, 0.0038], ["O", 0.1265, 0.6203, 0.4758], ["O", 0.1388, 0.0277, 0.8687], ["O", 0.379, 0.3799, 0.4728], ["Hf", 0.4462, 0.7764, 0.6639], ["O", 0.9317, 0.6786, 0.7825], ["O", 0.5561, 0.1588, 0.7071], ["O", 0.8295, 0.0448, 0.691], ["O", 0.1767, 0.5117, 0.5807], ["Hf", 0.668, 0.2353, 0.8377], ["O", 0.4517, 0.6694, 0.7229], ["O", 0.4825, 0.5467, 0.9049], ["O", 0.0941, 0.9418, 0.65], ["Ga", 0.6437, 0.5759, 0.9157], ["O", 0.966, 0.5465, 0.9388], ["Hf", 0.6599, 0.3031, 0.7198], ["O", 0.011, 0.0385, 0.5085], ["O", 0.75, 0.9012, 0.618], ["O", 0.7155, 0.914, 0.841], ["O", 0.3817, 0.3284, 0.6056], ["O", 0.1115, 0.2506, 0.5653], ["O", 0.2844, 0.2453, 0.8728], ["O", 0.385, 0.1807, 0.9417], ["O", 0.2972, 0.7409, 0.513], ["O", 0.2896, 0.363, 0.774], ["O", 0.3943, 0.9933, 0.8812], ["Hf", 0.6959, 0.5458, 0.8071], ["O", 0.8174, 0.4845, 0.7565], ["Hf", 0.7465, 0.0736, 0.6337], ["O", 0.5147, 0.5838, 0.809], ["O", 0.0144, 0.7851, 0.9445], ["O", 0.3711, 0.9348, 0.6978], ["Hf", 0.102, 0.8453, 0.8892], ["O", 0.8019, 0.4009, 0.8396], ["O", 0.062, 0.3886, 0.8857], ["O", 0.8775, 0.7708, 0.6926], ["O", 0.0702, 0.6636, 0.8657], ["O", 0.782, 0.5558, 0.6732], ["Hf", 0.4063, 0.5125, 0.7565], ["Hf", 0.1859, 0.3435, 0.8301], ["O", 0.5088, 0.3468, 0.9648], ["Ga", 0.5749, 0.7738, 0.7475], ["O", 0.9214, 0.4072, 0.6017], ["O", 0.0976, 0.7396, 0.5793], ["Ga", 0.2235, 0.3535, 0.594], ["O", 0.3161, 0.0876, 0.627], ["O", 0.7421, 0.4565, 0.9425], ["O", 0.105, 0.6628, 0.7294], ["Hf", 0.113, 0.6568, 0.7988], ["O", 0.627, 0.6326, 0.9774], ["Ga", 0.2327, 0.0258, 0.6786], ["O", 0.9292, 0.8965, 0.8672], ["O", 0.793, 0.977, 0.9529], ["Hf", 0.9228, 0.5993, 0.7154], ["O", 0.7707, 0.3479, 0.4971], ["Ga", 0.9948, 0.2578, 0.6102], ["O", 0.5729, 0.423, 0.7595], ["O", 0.8345, 0.2016, 0.8789], ["Hf", 0.8515, 0.8226, 0.8109], ["Hf", 0.4462, 0.2105, 0.6504], ["O", 0.4669, 0.816, 0.9644], ["O", 0.2166, 0.9863, 0.5586], ["Hf", 0.3973, 0.64, 0.8559], ["O", 0.6659, 0.4465, 0.5884], ["Hf", 0.4063, 0.0019, 0.5752], ["O", 0.2746, 0.4772, 0.7004], ["Hf", 0.1427, 0.5429, 0.9105], ["O", 0.2726, 0.4461, 0.9498], ["Ga", 0.7788, 0.4254, 0.6338], ["O", 0.7228, 0.6256, 0.8657], ["O", 0.1141, 0.0328, 0.7259], ["Hf", 0.8021, 0.0226, 0.8917], ["Hf", 0.9588, 0.9378, 0.7047], ["O", 0.7401, 0.6786, 0.5021], ["Ga", 0.2733, 0.0951, 0.9022], ["O", 0.7642, 0.2452, 0.7736], ["O", 0.5033, 0.9022, 0.7769], ["O", 0.8696, 0.8726, 0.4757], ["O", 0.2659, 0.7329, 0.8978], ["O", 0.1093, 0.1236, 0.9808], ["Hf", 0.2916, 0.6662, 0.5736], ["O", 0.6328, 0.0916, 0.8793], ["O", 0.6134, 0.8279, 0.6908], ["Hf", 0.7365, 0.7321, 0.6427], ["O", 0.2807, 0.4823, 0.8661], ["O", 0.5535, 0.0974, 0.6126], ["Hf", 0.4093, 0.3608, 0.9086], ["O", 0.422, 0.5566, 0.5768], ["O", 0.3156, 0.1813, 0.7044], ["O", 0.8256, 0.644, 0.591], ["O", 0.6356, 0.1435, 0.4769], ["O", 0.2377, 0.9509, 0.9426], ["Hf", 0.1852, 0.3235, 0.7129], ["Ga", 0.1793, 0.606, 0.6788], ["Hf", 0.7336, 0.5088, 0.5273], ["O", 0.6095, 0.1246, 0.9799], ["O", 0.027, 0.5785, 0.6549], ["O", 0.2919, 0.0617, 0.7885], ["O", 0.8917, 0.133, 0.6044], ["Ga", 0.1408, 0.1189, 0.5286], ["O", 0.2854, 0.6914, 0.6456], ["Ga", 0.114, 0.8964, 0.5927], ["O", 0.2946, 0.6207, 0.7957], ["Hf", 0.9241, 0.3492, 0.7836], ["O", 0.532, 0.3798, 0.6683], ["O", 0.9334, 0.9441, 0.7724], ["Hf", 0.1217, 0.0249, 0.7987], ["Hf", 0.5375, 0.964, 0.8413], ["O", 0.0629, 0.4712, 0.8037], ["O", 0.1306, 0.8418, 0.815], ["O", 0.5677, 0.6534, 0.6365], ["O", 0.4054, 0.8366, 0.5984], ["Hf", 0.9943, 0.5797, 0.585], ["O", 0.1456, 0.6182, 0.9786], ["O", 0.571, 0.5054, 0.5], ["Hf", 0.8877, 0.3753, 0.908], ["O", 0.7059, 0.7196, 0.7788], ["O", 0.0138, 0.3716, 0.7251], ["Ga", 0.5181, 0.4848, 0.6175], ["O", 0.4715, 0.0075, 0.5142], ["O", 0.5495, 0.3418, 0.8636], ["Ga", 0.3776, 0.8548, 0.9173], ["O", 0.7598, 0.2812, 0.6645], ["O", 0.1337, 0.2986, 0.6477], ["O", 0.9337, 0.2832, 0.9611], ["O", 0.5433, 0.1258, 0.8007], ["O", 0.0637, 0.2183, 0.8019], ["O", 0.4888, 0.7931, 0.8676], ["O", 0.2653, 0.1869, 0.5002], ["Hf", 0.4343, 0.0601, 0.7492], ["O", 0.9429, 0.5271, 0.5177]]}, "structure_after_r2scan": {"lattice_angstrom": [[10.99, 0.0, 0.0], [0.0, 10.99, 0.0], [0.0, 0.0, 30.04]], "sites_fractional": [["Si", 0.9664, 0.9803, 0.4599], ["Si", 0.2862, 0.2722, 0.455], ["Si", 0.009, 0.5351, 0.4642], ["Si", 0.2348, 0.721, 0.4614], ["Si", 0.5272, 0.043, 0.463], ["Si", 0.7283, 0.2492, 0.4563], ["Si", 0.4838, 0.4762, 0.4542], ["Si", 0.7751, 0.7652, 0.4577], ["Ge", 0.1146, 0.3729, 0.4206], ["Si", 0.3874, 0.1316, 0.4107], ["Ge", 0.1252, 0.8753, 0.4187], ["Si", 0.3771, 0.6268, 0.4139], ["Ge", 0.6195, 0.3729, 0.4068], ["Si", 0.8717, 0.1303, 0.415], ["Ge", 0.6194, 0.8776, 0.4196], ["Si", 0.8814, 0.6328, 0.4109], ["Si", 0.9987, 0.2494, 0.3682], ["Ge", 0.2522, 0.0009, 0.3683], ["Si", 0.0064, 0.754, 0.3659], ["Ge", 0.2467, 0.4986, 0.3685], ["Si", 0.5003, 0.2487, 0.3617], ["Ge", 0.7475, 0.0006, 0.3679], ["Si", 0.4999, 0.7526, 0.3682], ["Ge", 0.7542, 0.5042, 0.3655], ["Si", 0.1236, 0.1264, 0.3201], ["Si", 0.3764, 0.3736, 0.3201], ["Si", 0.1236, 0.6264, 0.3201], ["Si", 0.3764, 0.8736, 0.3201], ["Si", 0.6236, 0.1264, 0.3201], ["Si", 0.8764, 0.3736, 0.3201], ["Si", 0.6236, 0.6264, 0.3201], ["Si", 0.8764, 0.8736, 0.3201], ["Si", 0.9986, 0.0014, 0.2754], ["Si", 0.2514, 0.2486, 0.2754], ["Si", 0.9986, 0.5014, 0.2754], ["Si", 0.2514, 0.7486, 0.2754], ["Si", 0.4986, 0.0014, 0.2754], ["Si", 0.7514, 0.2486, 0.2754], ["Si", 0.4986, 0.5014, 0.2754], ["Si", 0.7514, 0.7486, 0.2754], ["Ge", 0.1236, 0.3736, 0.2297], ["Si", 0.3764, 0.1264, 0.2297], ["Ge", 0.1236, 0.8736, 0.2297], ["Si", 0.3764, 0.6264, 0.2297], ["Ge", 0.6236, 0.3736, 0.2297], ["Si", 0.8764, 0.1264, 0.2297], ["Ge", 0.6236, 0.8736, 0.2297], ["Si", 0.8764, 0.6264, 0.2297], ["Si", 0.9986, 0.2486, 0.1829], ["Ge", 0.2514, 0.0014, 0.1829], ["Si", 0.9986, 0.7486, 0.1829], ["Ge", 0.2514, 0.5014, 0.1829], ["Si", 0.4986, 0.2486, 0.1829], ["Ge", 0.7514, 0.0014, 0.1829], ["Si", 0.4986, 0.7486, 0.1829], ["Ge", 0.7514, 0.5014, 0.1829], ["Si", 0.1236, 0.1264, 0.1372], ["Si", 0.3764, 0.3736, 0.1372], ["Si", 0.1236, 0.6264, 0.1372], ["Si", 0.3764, 0.8736, 0.1372], ["Si", 0.6236, 0.1264, 0.1372], ["Si", 0.8764, 0.3736, 0.1372], ["Si", 0.6236, 0.6264, 0.1372], ["Si", 0.8764, 0.8736, 0.1372], ["Si", 0.9989, 0.9962, 0.0918], ["Si", 0.2524, 0.2461, 0.0911], ["Si", 0.9969, 0.5011, 0.0904], ["Si", 0.2469, 0.754, 0.0904], ["Si", 0.4944, 0.0016, 0.0908], ["Si", 0.748, 0.2551, 0.0932], ["Si", 0.5018, 0.4979, 0.0927], ["Si", 0.7566, 0.7486, 0.0902], ["Ge", 0.1146, 0.3623, 0.0459], ["Si", 0.3666, 0.1195, 0.0414], ["Ge", 0.0883, 0.8429, 0.0431], ["Si", 0.3811, 0.6261, 0.0473], ["Ge", 0.594, 0.3449, 0.0464], ["Si", 0.8686, 0.1256, 0.0492], ["Ge", 0.6217, 0.8696, 0.0467], ["Si", 0.8762, 0.6221, 0.0394], ["Si", 0.0043, 0.2189, 0.0005], ["Ge", 0.2009, 0.9995, 0.0019], ["Si", 0.9918, 0.6629, 0.9747], ["Ge", 0.2416, 0.5025, 0.005], ["Si", 0.4785, 0.2049, 0.9817], ["Ge", 0.7174, 0.0273, 0.0019], ["Si", 0.5184, 0.7304, 0.0004], ["Ge", 0.7151, 0.4934, 0.0042], ["O", 0.1268, 0.6224, 0.4741], ["O", 0.1295, 0.0276, 0.8661], ["O", 0.3751, 0.3839, 0.4709], ["Hf", 0.4404, 0.7829, 0.6615], ["O", 0.9205, 0.6774, 0.7801], ["O", 0.5429, 0.17, 0.7061], ["O", 0.8242, 0.0507, 0.6876], ["O", 0.1728, 0.5192, 0.5779], ["Hf", 0.6567, 0.2354, 0.8354], ["O", 0.4427, 0.6737, 0.7207], ["O", 0.4724, 0.5447, 0.9032], ["O", 0.0846, 0.9494, 0.646], ["Ga", 0.6331, 0.5727, 0.9159], ["O", 0.9588, 0.5454, 0.9382], ["Hf", 0.6523, 0.3119, 0.7171], ["O", 0.0097, 0.0391, 0.5075], ["O", 0.7455, 0.9061, 0.6162], ["O", 0.7065, 0.9139, 0.8376], ["O", 0.3723, 0.3333, 0.6035], ["O", 0.106, 0.2566, 0.5619], ["O", 0.2717, 0.2441, 0.8707], ["O", 0.3758, 0.1805, 0.9396], ["O", 0.2945, 0.7477, 0.5104], ["O", 0.2738, 0.3702, 0.7713], ["O", 0.3837, 0.9928, 0.8786], ["Hf", 0.6833, 0.5467, 0.8054], ["O", 0.8029, 0.4831, 0.7533], ["Hf", 0.7415, 0.0795, 0.6303], ["O", 0.5028, 0.5845, 0.8073], ["O", 0.0053, 0.7821, 0.9425], ["O", 0.3641, 0.9409, 0.6948], ["Hf", 0.0927, 0.8448, 0.8884], ["O", 0.7906, 0.3998, 0.8366], ["O", 0.0518, 0.388, 0.8839], ["O", 0.8728, 0.771, 0.6901], ["O", 0.0626, 0.6633, 0.8644], ["O", 0.7768, 0.5565, 0.6701], ["Hf", 0.3939, 0.5182, 0.7547], ["Hf", 0.1734, 0.3447, 0.8289], ["O", 0.5015, 0.3435, 0.9615], ["Ga", 0.5659, 0.7774, 0.7454], ["O", 0.9144, 0.4127, 0.5976], ["O", 0.0932, 0.746, 0.5763], ["Ga", 0.2157, 0.3606, 0.5912], ["O", 0.3102, 0.0924, 0.6248], ["O", 0.7339, 0.4537, 0.9417], ["O", 0.0975, 0.66, 0.7278], ["Hf", 0.1014, 0.6568, 0.7977], ["O", 0.6183, 0.6312, 0.9766], ["Ga", 0.2243, 0.0311, 0.6758], ["O", 0.9198, 0.897, 0.8648], ["O", 0.7852, 0.9792, 0.9501], ["Hf", 0.9176, 0.5943, 0.7129], ["O", 0.7697, 0.3469, 0.4948], ["Ga", 0.9879, 0.2634, 0.606], ["O", 0.5591, 0.4265, 0.7567], ["O", 0.825, 0.2016, 0.877], ["Hf", 0.8444, 0.8247, 0.8083], ["Hf", 0.4377, 0.217, 0.648], ["O", 0.4609, 0.8123, 0.9617], ["O", 0.214, 0.9911, 0.5561], ["Hf", 0.3886, 0.6403, 0.8552], ["O", 0.6619, 0.4544, 0.585], ["Hf", 0.4024, 0.0075, 0.5724], ["O", 0.2679, 0.4818, 0.6968], ["Hf", 0.1326, 0.5412, 0.9099], ["O", 0.2644, 0.446, 0.9482], ["Ga", 0.7729, 0.4278, 0.6302], ["O", 0.7088, 0.6205, 0.8647], ["O", 0.1063, 0.0288, 0.7234], ["Hf", 0.792, 0.0229, 0.8893], ["Hf", 0.9501, 0.9394, 0.7012], ["O", 0.7384, 0.6794, 0.4993], ["Ga", 0.2633, 0.0945, 0.9011], ["O", 0.7523, 0.2455, 0.7705], ["O", 0.4927, 0.9057, 0.7741], ["O", 0.869, 0.8739, 0.4743], ["O", 0.2576, 0.7369, 0.895], ["O", 0.102, 0.1217, 0.9797], ["Hf", 0.2879, 0.6741, 0.5708], ["O", 0.6228, 0.0908, 0.8765], ["O", 0.6067, 0.8331, 0.6891], ["Hf", 0.7337, 0.7366, 0.6408], ["O", 0.2689, 0.4824, 0.8638], ["O", 0.5471, 0.1044, 0.6107], ["Hf", 0.3981, 0.3573, 0.9075], ["O", 0.4176, 0.5645, 0.5743], ["O", 0.302, 0.1877, 0.7018], ["O", 0.826, 0.6557, 0.5899], ["O", 0.634, 0.1435, 0.4755], ["O", 0.2283, 0.9504, 0.9408], ["Hf", 0.1743, 0.332, 0.7104], ["Ga", 0.1728, 0.6123, 0.6759], ["Hf", 0.7299, 0.5089, 0.5229], ["O", 0.6005, 0.12, 0.9766], ["O", 0.0223, 0.582, 0.6517], ["O", 0.2795, 0.0631, 0.7857], ["O", 0.8859, 0.1374, 0.6002], ["Ga", 0.1386, 0.124, 0.5258], ["O", 0.2791, 0.6996, 0.6435], ["Ga", 0.1058, 0.9039, 0.5887], ["O", 0.284, 0.6254, 0.7945], ["Hf", 0.9115, 0.351, 0.782], ["O", 0.5278, 0.3866, 0.6642], ["O", 0.9211, 0.9463, 0.7687], ["Hf", 0.1102, 0.025, 0.7966], ["Hf", 0.5277, 0.9639, 0.839], ["O", 0.0481, 0.4718, 0.803], ["O", 0.1143, 0.8418, 0.8119], ["O", 0.5638, 0.6594, 0.6344], ["O", 0.4034, 0.8428, 0.5962], ["Hf", 0.9901, 0.5862, 0.5812], ["O", 0.1394, 0.6184, 0.9772], ["O", 0.5676, 0.5068, 0.4972], ["Hf", 0.8788, 0.374, 0.9078], ["O", 0.6953, 0.7198, 0.7767], ["O", 0.0033, 0.3874, 0.7228], ["Ga", 0.5153, 0.494, 0.6145], ["O", 0.47, 0.0074, 0.512], ["O", 0.5367, 0.3404, 0.8605], ["Ga", 0.3692, 0.8568, 0.916], ["O", 0.7519, 0.2842, 0.6612], ["O", 0.1229, 0.3069, 0.645], ["O", 0.9289, 0.2818, 0.9597], ["O", 0.5316, 0.1267, 0.7987], ["O", 0.0521, 0.22, 0.7979], ["O", 0.4814, 0.7933, 0.8651], ["O", 0.2672, 0.1909, 0.4999], ["Hf", 0.4236, 0.0649, 0.7472], ["O", 0.9424, 0.5293, 0.5148]]}, "definitions": "The barrier for holes is the channel's valence edge less the insulator's, and that for electrons is the insulator's conduction edge less the channel's. By our own rule, the glass's valence edge passes over one filled level for every 20 anions, which in oxides usually puts it 0.2 to 0.7 eV under the highest, and with nitrogen can put it further. Its conduction edge passes over up to as many empty levels that are spread over fewer than ten atoms.", "run_times": ["r²SCAN and HSE06 on the channel's crystal in our DFT code (8 atoms): 120 s on 16 vCPUs (Intel Xeon).", "melt, quench and vibrations of the glass with PET-MAD, 6 runs (114 atoms): 1,248 to 3,515 s each on 4 vCPUs (AMD EPYC, Intel Xeon).", "r²SCAN relaxation of the glass in our DFT code, 6 runs (114 atoms): 141 to 385 s each on 16 vCPUs (AMD EPYC).", "levels of the glass in our DFT code, once with HSE06 and twice with dielectric-dependent PBE0, 6 runs (114 atoms): 635 to 1,113 s each on 16 vCPUs (AMD EPYC, Intel Xeon).", "melt and quench of the insulator on the channel with PET-MAD, 10 runs (218 atoms): 560 to 1,276 s each on 16 vCPUs (AMD EPYC, Intel Xeon).", "r²SCAN relaxation of the stack in our DFT code, 10 runs (218 atoms): 152 to 430 s each on 16 vCPUs (AMD EPYC, Intel Xeon)."]}